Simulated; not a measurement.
{"film": "amorphous In–Ga–Zn oxide (In:Ga:Zn = 1:3:6)", "defect": "an oxygen vacancy", "method": "Plane-wave PAW DFT in VASP 6.6.1, with the potentials In_d, Ga_d_GW, Zn, O and H, at 450 eV, in a periodic amorphous cell of about 72 metal atoms, made self-consistent at the one k-point (¼, ¼, ¼). Each run begins with a rough one in PBEsol, which in a charged cell gives a BRMIX warning, as it starts from neutral atoms. Every run is a single point at a structure that r²SCAN relaxed in our DFT code, in a cell that a learned potential had quenched. A defect's structure is a minimum from a search about one site. It needn't be the lowest there, nor its charge the stable one. The cell has one defect for about 100 O, and a uniform background cancels any charge. Its O are matched to the perfect film's by the least movement, which also names any vacant site, and a distance from the defect is from the nearest of that site and its H. r²SCAN and LAK are meta-GGAs, and HSE06 is a screened hybrid. A quadrupole coupling, as NMR sees it, is C_Q = eQV_zz/h, where V_zz is the largest principal value in size of the electric field gradient at the nucleus, with the atoms at rest and no spin. η is that tensor's asymmetry, from 0 to 1, and near 1 the sign of C_Q means little. Q is 2.85783 for ²H, −25.58 for ¹⁷O, 772 for ¹¹⁵In, 107 for ⁷¹Ga and 122 for ⁶⁷Zn, in mb (Pyykkö, Mol. Phys. 116, 1328, 2018), the last good to 8%. The cores are frozen, so their polarisation is left out. The atoms described are any H, any hydroxyl's O, the nearest metal to any H on metal and, where electrons are trapped, the nearby metal or pair of metals whose spheres gain most s electrons in r²SCAN. Beside an H, those must also match the metals that hold the electrons in our DFT code. If that leaves no O or no metal, the most changed one is added, which is that within 4 Å whose 1s level the defect moves most, up or down. In, Ga and Zn count as bonded to O within 2.65, 2.35 and 2.5 Å, and to H within 2.45, 2.2 and 2.25, and H to O within 1.3.", "film's_making": "The film is modelled by 8 cubic, periodic and stoichiometric cells of 154 atoms, with no surface and no hydrogen of their own. A learned potential cooled each from a melt, at 10 K/ps from 1,900 to 700 K, at no pressure. r²SCAN relaxed the cells to zero pressure, though a cube keeps a shear stress of about 1 GPa, and aged them: it put a vacancy (neutral, and +2) or a proton at each O, or a hydride beside each metal atom, relaxed, undid that and relaxed again, and kept any form that was over 0.04 eV lower with no O–O or metal–metal bond. A wider search can still find lower ones. A sputtered or ALD film isn't made so, and its structure may differ.", "known_errors": "Against PySCF's r²SCAN with all electrons in 11 small molecules, the gradients at In, Ga and Zn were on average 10 to 12% too small with the usual potentials, and 2 to 4% with semicore ones, which free the next s and p shells. With either they were about 4% too small at O, and 3% too large at H. In four cells of amorphous InGaZnO₄, semicore potentials raised In's by 10%, Ga's by 9% and Zn's by 4%. No value here is corrected for that. In five defects' cells with the usual potentials, a cutoff of 600 eV or four k-points moved an element's in r²SCAN by under 1% on average. No larger cell was tried, and no second code has repeated a film.", "lab_check": "Against seven measured couplings of Zn, Ga and O in crystalline oxides and hydroxides, r²SCAN's median miss was 20%, which misses our bar of 15%, LAK's 20% and HSE06's 18%. r²SCAN's were 20 to 26% too small at three Ga, 43% at the one Zn, and up to 17% too large at three O. With semicore potentials, which we tried afterwards, its median miss was 18%. We found none at In or H, or in a film.", "series": "Quadrupole couplings: oxygen vacancies in amorphous In–Ga–Zn oxide (In:Ga:Zn = 1:3:6)", "cell": {"name": "cell 3, site 112", "atoms_with_no_defect": "In7 Ga21 Zn42 O84", "side_Å": 12.53, "film's_density_g/cm³": 5.44}, "charge": "+2", "metals_about_the_vacant_site_in_the_perfect_film": "GaZn3", "atoms_within_4_Å_of_the_defect_or_described_below,_by_their_numbers_in_this_cell,_xyz_in_Å": "the vacant site: 0.00 0.00 0.00; O 104: -0.61 0.51 -1.18; Ga 17: -1.34 -1.18 -1.06; Zn 42: 0.15 -1.74 1.60; O 149: -1.58 -1.57 0.86; Zn 54: 1.16 0.83 -1.93; Zn 68: -0.53 1.91 1.71; Zn 62: -2.02 1.86 -1.00; O 118: 1.52 -2.52 0.60; O 109: 2.66 -0.33 -1.64; O 87: 0.97 -0.84 3.00; O 120: 1.26 2.10 2.16; O 83: -0.59 -2.69 -1.79; Zn 29: -2.80 -0.20 1.73; O 86: -1.30 3.00 0.39; Zn 66: 2.23 0.58 2.53; O 141: -1.61 0.87 2.89; O 95: -3.06 -0.85 -1.47; O 85: 1.13 2.82 -1.82; Zn 34: 0.89 -3.74 -0.66; O 121: 3.74 -0.40 1.09; Ga 25: 3.90 0.55 -0.63", "about_this_form": ["The film doesn't go back once this defect is undone, so its changes include a lasting rearrangement."], "nuclei": [{"nucleus": "¹⁷O of atom 149", "is": "the most changed O within 4 Å", "neighbours_(and_how_many_O_each_metal_has)": "Zn at 1.88 Å (3 O), Ga at 1.97 Å (4 O), Zn at 2.04 Å (4 O), Zn at 2.07 Å (4 O)", "from_the_defect_Å": 2.38, "in_the_perfect_film": "Zn at 1.93 Å (4 O), Zn at 1.96 Å (4 O), Zn at 2.03 Å (5 O), In at 2.21 Å (5 O)", "moved_from_there_Å": 0.86, "in_the_perfect_film_in_r²SCAN": {"C_Q_MHz": 2.31, "η": 0.14}, "C_Q_MHz": {"r²SCAN": 1.52, "LAK": 1.48, "HSE06": 1.57}, "η": {"r²SCAN": 0.27, "LAK": 0.25, "HSE06": 0.25}}, {"nucleus": "⁶⁷Zn of atom 68", "is": "the most changed metal within 4 Å", "neighbours": "O at 1.85, 1.88 and 1.91 Å; nearest metal Zn at 3.04 Å", "from_the_defect_Å": 2.62, "in_the_perfect_film": "O at 1.89, 1.91, 1.93 and 2.05 Å; nearest metal Zn at 3.02 Å", "moved_from_there_Å": 0.58, "in_the_perfect_film_in_r²SCAN": {"C_Q_MHz": 15.1, "η": 0.39}, "C_Q_MHz": {"r²SCAN": 58.7, "LAK": 59.6, "HSE06": 59.2}, "η": {"r²SCAN": 0.1, "LAK": 0.09, "HSE06": 0.11}}], "other_atoms_within_4_Å": {"columns": "the atom (and its neighbours), its distance from the defect in Å, C_Q in MHz in the perfect film in r²SCAN, the same here in r²SCAN, LAK and HSE06, and η here in r²SCAN", "rows": ["O 104 (GaZn2, was GaZn3) 1.42 4.65 4.61 4.17 4.82 0.27", "Ga 17 (4 O) 2.07 18.2 19.7 19.9 20.7 0.54", "Zn 42 (3 O, was 4 O) 2.37 20.7 56.3 57.3 57.1 0.11", "Zn 54 (4 O) 2.40 33.9 24.5 25.0 25.1 0.83", "Zn 62 (3 O, was 4 O) 2.92 18.2 41.0 41.8 41.4 0.28", "O 118 (GaZn2) 3.01 4.98 4.85 4.46 5.04 0.47", "O 109 (GaZn2) 3.14 5.31 4.97 4.65 5.10 0.39", "O 87 (InZn3) 3.27 -1.80 2.01 1.88 2.08 0.26", "O 120 (Zn3) 3.27 5.01 5.16 4.73 5.35 0.08", "O 83 (GaZn3) 3.28 -4.39 -4.20 -3.96 -4.35 0.46", "Zn 29 (4 O, was 5 O) 3.29 29.3 5.5 5.5 5.6 0.68", "O 86 (Zn4) 3.30 -1.80 1.15 1.06 1.20 0.69", "Zn 66 (4 O, was 3 O) 3.42 57.6 33.5 34.0 34.6 0.82", "O 141 (InZn3) 3.42 1.79 -0.98 -0.93 -1.02 0.64", "O 95 (InGa2, was InGa2Zn) 3.49 3.26 5.13 4.77 5.37 0.27", "O 85 (GaZn3) 3.54 2.51 3.36 3.15 3.47 0.76", "Zn 34 (4 O) 3.90 -36.7 -32.5 -32.7 -34.4 0.78", "O 121 (Ga3Zn, was Ga3) 3.91 5.63 2.92 2.74 3.06 0.26", "Ga 25 (4 O) 3.99 14.3 21.9 22.1 23.0 0.20"]}, "run_times": ["r²SCAN ground state, with core levels and field gradients, in VASP, 2 runs (153 to 154 atoms): 355 to 395 s each on 16 vCPUs (AMD EPYC, Intel Xeon).", "LAK ground state, with core levels and field gradients, in VASP (153 atoms): 501 s on 16 vCPUs (Intel Xeon).", "HSE06 ground state, with core levels and field gradients, in VASP (153 atoms): 2,823 s on 16 vCPUs (Intel Xeon)."]}